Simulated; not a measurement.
{"formula": "V2P", "space_group": "Pnma", "property": "orbital make-up of the electronic states", "method": {"name": "r²SCAN, with Löwdin's projections of the states", "program": "our DFT code", "known_error": "In our tests on 61 crystals, our DFT code and VASP agreed within 0.05 eV on a centre and 1 point on a share nine times in ten, but another choice of orbitals often changes a share by 10 to 60% of itself, and typically moves a centre by 0.1 eV, or by 0.3 for an early metal's d and 0.7 for a metal's p."}, "notes": ["Our DFT code projects the states on free atoms' orbitals, made orthogonal by Löwdin's method, and our own script averages over energy, so counts and shares are approximate.", "A shell's centre is the mean energy of the middle 80% of its filled states, over all its element's atoms, and its marks are the means around their 10% and 90% points. Its count includes its share of the bonds, so a formally empty shell has one too.", "Energies are from the Fermi level, and states are counted down to −17 eV. A shell may have gaps between its marks, so its centre is a mean and needn't be a level. Weight in a distant band can pull a mark far out, and the centre too.", "Densities of states are of both spins, and are converged to about 5%, except beside narrow peaks and in dips. Those at the Fermi level are averaged over about 0.1 eV, so beside a steep edge they take in its tail.", "The rest of the states lies in shells that aren't named, such as most elements' outer s, or in no orbital, as between the atoms. Most metals' empty p shells aren't projected on, so their neighbours' counts and shares take in part of that weight."], "caution": "The crystal's structure or ground state is in some doubt; see the notes after the results.", "structure": {"cell": {"a": 6.127, "b": 3.264, "c": 7.527}, "sites": [["V", "4c", 0.0424, 0.25, 0.168], ["V", "4c", 0.1393, 0.25, 0.5584], ["P", "4c", 0.251, 0.25, 0.8581]], "relaxed_in": "r²SCAN", "starting_structure": "a calculated one from the Materials Project"}, "values": {"filled_shells": {"V 3d": {"electrons_per_atom": 4.1, "centre_eV": -2.41, "lower_mark_eV": -5.8, "upper_mark_eV": -0.5}, "P 3p": {"electrons_per_atom": 3.7, "centre_eV": -5.31, "lower_mark_eV": -7.0, "upper_mark_eV": -3.4}}, "states_at_the_fermi_level_per_eV_per_atom": 0.64, "mean_states_per_eV_per_atom_in_ranges_from_the_fermi_level": {"−1.5 to 0 eV": 0.52, "−0.3 to 0 eV": 0.62, "0 to 0.3 eV": 0.85, "0 to 1.5 eV": 1.24}, "shares_at_the_fermi_level_percent": {"V 3d": 92, "P 3p": 3, "the rest": 5}, "states_at_the_fermi_level_per_eV_per_atom_of_its_element": {"V 3d": 0.89, "P 3p": 0.064}}, "ground_state": {"method": "r²SCAN", "program": "our DFT code", "energy_above_hull_meV_per_atom": 0, "magnetic_order": "none"}, "notes_on_the_results": {"notes": ["Within 1.5 eV of the Fermi level the density of states, per eV and atom and averaged over about 0.1 eV, is highest (1.74) at +1.20 eV. Within 1.5 eV of the Fermi level it is lowest (0.34) at −1.05 eV.", "The remaining notes are on the crystal's structure and ground state.", "Learned potentials relaxed some other structures of this formula and put them higher, and DFT didn't calculate them, so one may still be lower."]}, "run_times": {"this_property": ["Our DFT code, r²SCAN single point with density of states (12 atoms, 330 k-points, 1,980-point k-mesh for the density of states): 28 s on 16 vCPUs (Intel Xeon)."]}}